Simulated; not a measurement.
{"material": "amorphous SiO₂/largely crystalline HfO₂ with an oxide layer of 75% Li and 25% Sr", "family": "dipole layers between amorphous silica and largely crystalline hafnia", "design": {"dopant": "Sr", "codopant": "Li", "share": 75}, "added_cations_1e14_per_cm2": {"Li": 5.44, "Sr": 1.81}, "method": "Learned potentials made this structure. NEP89 quenched the two films, and PET-MAD relaxed them, and then, with every mass set to 25 u, melted the middle of the stack at 5000 K, held it at 3200 K for 4.5 ps, cooled it to 1400 K in 9 ps and then to 100 K, and relaxed it. r²SCAN at 500 eV (PAW, Γ point, dipole correction) then relaxed it for up to 12 steps, towards 0.12 eV/Å. Atoms tagged 0 stayed where the potentials put them, and those tagged 2 moved as one body. The undoped stacks' and crystalline oxides' values were calculated beforehand in the DFT code, with the same PAW files. A threshold shift is the vacuum step of a blank, which is the same stack with a layer of HfO₂, less this stack's.", "check_against_measurements": "This method missed its check: for six elements, differences between mean shifts were 0.32 V off, where 0.25 was allowed and predicting no change gives 0.44. That supports a large change's direction, and not its size. The other quantities are unchecked. No measured shift was compared for Li. Measured with Sr alone, in other stacks: the most negative of five caps of unknown dose (Kirsch et al., Applied Physics Letters, 2008), whose shifts were 0.25 to 0.6 V in size (Sivasubramani et al., VLSI Symposium 2007).", "limits": "There is no silicon channel, gate metal or fixed charge, and the layer was put at the interface by hand. The potentials have no explicit long-range electrostatics. PET-MAD's energies favour large dipoles more than r²SCAN's do, so it probably exaggerates differences between layers. The slab's free faces can set its gap. The melt's height is fixed by an assumed volume for each oxide, which the added thickness mostly repeats.", "note": "This is one small glass. Its step scatters from glass to glass by 0.6 to 1.2 V, depending on the layer, so only the mean of many is a prediction. A state's shares are as the DFT code divides it among the atoms, and another division would give other shares.", "zero_of_the_shifts": "The blank only adds HfO₂ to HfO₂, which should shift nothing, yet its vacuum step lies 0.26 ± 0.05 V from that of the stack with no layer, for an unknown cause. So the zero of these shifts is unsure by about that much, and those from the blank were mostly more negative than the measured ones.", "threshold_shift_of_all_cells_V": {"mean": -1.035, "standard_error": 0.076, "cells": 128, "mean_from_the_stack_with_no_layer": -0.77}, "r2SCAN": {"vacuum_step_hafnia_less_silica_eV": 0.514, "slab_gap_eV": 3.246, "highest_filled_state_shares": {"Si": 0.02, "O": 0.92, "Hf": 0.04, "Sr": 0.0, "Li": 0.02}, "lowest_empty_state_shares": {"Si": 0.33, "O": 0.65, "Hf": 0.0, "Sr": 0.0, "Li": 0.02}, "threshold_shift_V": -1.755, "largest_force_left_eV_per_angstrom": 0.094, "dopants": {"Li": {"effective_coordination_number": 2.75, "oxygen_bond_angstrom": 1.935, "share_of_its_oxygens_on_Si": 0.55, "share_of_its_oxygens_on_Hf": 0.45}, "Sr": {"effective_coordination_number": 5.2, "oxygen_bond_angstrom": 2.517, "share_of_its_oxygens_on_Si": 0.55, "share_of_its_oxygens_on_Hf": 0.64}}, "Si_O_Si_bridges": 44, "oxygens_on_one_Si": 8, "O_O_bonds": 0}, "structure_from_the_learned_potentials": {"cell_angstrom": [10.5, 10.5, 28.0], "elements": "Si Si O O O O Si Si O Si Si Si O O Si O O O O O Si Si Si O Si Si O O Si Si O Si O O O O O Si Si O O O O O O O O O O O Si O Si O O O Si O O O Si O O O O O O O O Si Si O O O O O Hf Hf Hf O O O Hf O O O O O Hf O Hf O Hf O O O O Hf O O Hf O Hf Hf Hf O O Hf Hf O Hf O O O O O Hf O O O O O Hf Hf Hf O Hf O Hf O O O O O O Hf O O O O O Hf O Hf O Sr Li Li Li Sr O Li Li O O O Li", "tags": "1110111010001000001010101001111100010000111001100100101001011110011001011121111112121222212121211222122211121122221211122121211222111122222211211111111111111", "positions_angstrom": [[4.285, 1.047, 12.715], [8.566, 0.638, 9.295], [1.882, 5.662, 9.651], [2.651, 1.291, 7.334], [2.897, 0.614, 13.228], [8.136, 1.552, 10.599], [5.826, 7.746, 11.322], [8.625, 1.405, 6.225], [6.308, 3.76, 10.934], [2.862, 2.906, 7.265], [1.826, 6.92, 8.618], [10.411, 3.842, 6.175], [1.037, 4.377, 16.86], [6.499, 3.457, 7.498], [7.624, 4.631, 7.542], [4.256, 3.054, 6.343], [7.015, 5.874, 6.718], [8.949, 10.359, 5.802], [7.192, 8.314, 10.465], [7.37, 8.236, 5.676], [0.578, 9.322, 10.436], [3.783, 0.12, 7.372], [2.718, 4.326, 10.091], [3.461, 9.398, 6.341], [8.756, 1.795, 12.126], [7.291, 8.768, 8.883], [8.755, 1.414, 7.868], [8.905, 5.712, 14.097], [7.038, 0.64, 14.292], [0.364, 3.234, 11.286], [5.934, 7.91, 12.926], [7.15, 5.122, 10.584], [2.096, 7.242, 5.472], [6.136, 8.044, 7.993], [7.091, 1.838, 5.739], [5.41, 5.016, 13.233], [9.135, 4.276, 7.088], [0.604, 6.722, 5.959], [6.324, 7.329, 6.529], [3.176, 3.6, 8.723], [4.556, 0.526, 11.122], [0.999, 0.7, 16.853], [10.072, 3.539, 9.987], [7.843, 4.937, 9.106], [9.776, 2.42, 5.593], [10.4, 1.78, 11.996], [1.153, 8.176, 9.387], [1.421, 3.504, 6.758], [3.222, 7.095, 7.794], [1.958, 3.249, 11.041], [3.409, 7.758, 6.316], [8.639, 8.682, 7.924], [9.029, 4.728, 12.876], [4.869, 7.239, 5.807], [4.409, 8.428, 10.809], [10.0, 7.893, 5.694], [8.78, 8.806, 6.275], [2.059, 10.049, 10.767], [7.026, 10.352, 9.131], [8.384, 5.51, 11.555], [5.045, 4.136, 11.995], [8.341, 3.226, 12.759], [4.592, 2.653, 12.521], [5.224, 0.85, 7.147], [3.758, 9.966, 8.833], [8.162, 0.612, 13.033], [3.92, 4.777, 11.014], [0.204, 5.249, 5.338], [0.657, 6.54, 7.576], [3.658, 9.839, 10.429], [5.748, 2.313, 6.626], [9.941, 10.305, 9.645], [10.455, 8.93, 11.833], [6.259, 4.023, 16.888], [7.989, 2.466, 22.656], [7.138, 2.038, 15.069], [5.275, 7.679, 18.529], [5.246, 4.385, 18.488], [2.366, 9.662, 17.205], [8.832, 0.697, 16.899], [3.68, 6.267, 15.522], [2.74, 5.97, 22.65], [10.047, 4.227, 18.384], [10.431, 2.469, 22.599], [5.558, 0.526, 13.597], [7.991, 5.964, 22.651], [2.733, 9.47, 22.654], [10.385, 7.721, 20.642], [9.136, 7.718, 22.229], [9.233, 6.018, 18.502], [6.549, 9.466, 21.129], [7.39, 9.714, 14.977], [9.137, 0.715, 22.231], [3.465, 3.834, 17.695], [7.662, 4.212, 20.84], [8.938, 3.894, 16.725], [2.576, 2.952, 15.07], [3.883, 0.717, 22.229], [5.135, 0.716, 20.644], [7.664, 0.713, 20.843], [2.357, 5.926, 17.115], [5.136, 7.715, 20.642], [3.883, 7.718, 22.226], [3.886, 4.218, 22.231], [10.153, 0.724, 18.485], [9.085, 9.46, 18.713], [9.005, 7.97, 16.643], [1.3, 5.97, 21.123], [7.738, 9.489, 17.068], [6.295, 0.619, 17.061], [6.549, 5.964, 21.128], [7.663, 7.717, 20.841], [5.135, 4.216, 20.646], [10.387, 0.717, 20.643], [1.402, 7.722, 17.054], [10.432, 5.97, 22.596], [4.782, 7.797, 14.986], [3.459, 1.048, 17.442], [1.112, 2.569, 18.909], [2.413, 7.721, 20.835], [2.414, 0.72, 20.838], [1.127, 9.563, 18.932], [6.548, 2.463, 21.129], [2.09, 2.494, 16.851], [1.297, 9.47, 21.124], [8.968, 2.427, 18.78], [5.065, 0.553, 18.522], [10.427, 9.47, 22.599], [1.3, 2.469, 21.126], [2.738, 2.47, 22.655], [5.958, 7.929, 16.594], [3.905, 9.236, 18.453], [6.373, 6.013, 19.039], [3.941, 6.204, 18.32], [5.174, 9.466, 22.597], [9.136, 4.214, 22.227], [5.18, 2.466, 22.603], [5.182, 5.97, 22.602], [7.985, 9.466, 22.662], [2.414, 4.219, 20.84], [6.062, 2.458, 18.959], [7.63, 2.441, 17.103], [10.386, 4.215, 20.641], [10.174, 7.744, 18.344], [3.486, 9.065, 15.567], [4.925, 3.544, 15.003], [2.256, 4.12, 19.074], [1.488, 3.766, 13.92], [6.127, 1.691, 10.523], [8.634, 8.156, 13.385], [6.432, 9.396, 18.954], [9.902, 5.022, 9.078], [8.674, 5.681, 16.05], [5.99, 6.243, 10.685], [0.127, 4.326, 12.543], [1.295, 5.79, 18.982], [1.298, 0.185, 12.612]]}, "structure_after_r2SCAN": {"cell_angstrom": [10.5, 10.5, 28.0], "elements": "Si Si O O O O Si Si O Si Si Si O O Si O O O O O Si Si Si O Si Si O O Si Si O Si O O O O O Si Si O O O O O O O O O O O Si O Si O O O Si O O O Si O O O O O O O O Si Si O O O O O Hf Hf Hf O O O Hf O O O O O Hf O Hf O Hf O O O O Hf O O Hf O Hf Hf Hf O O Hf Hf O Hf O O O O O Hf O O O O O Hf Hf Hf O Hf O Hf O O O O O O Hf O O O O O Hf O Hf O Sr Li Li Li Sr O Li Li O O O Li", "tags": "1110111010001000001010101001111100010000111001100100101001011110011001011121111112121222212121211222122211121122221211122121211222111122222211211111111111111", "positions_angstrom": [[4.388, 0.95, 12.646], [8.583, 0.616, 9.282], [1.908, 5.673, 9.656], [2.651, 1.291, 7.334], [3.061, 0.326, 13.126], [8.175, 1.579, 10.529], [5.869, 7.708, 11.242], [8.625, 1.405, 6.225], [6.281, 3.713, 10.856], [2.862, 2.906, 7.265], [1.826, 6.92, 8.618], [10.411, 3.842, 6.175], [1.38, 4.038, 16.464], [6.499, 3.457, 7.498], [7.624, 4.631, 7.542], [4.256, 3.054, 6.343], [7.015, 5.874, 6.718], [8.949, 10.359, 5.802], [7.235, 8.278, 10.428], [7.37, 8.236, 5.676], [0.615, 9.319, 10.43], [3.783, 0.12, 7.372], [2.728, 4.324, 10.099], [3.461, 9.398, 6.341], [8.819, 1.714, 12.051], [7.291, 8.768, 8.883], [8.755, 1.414, 7.868], [8.821, 5.51, 14.138], [7.194, 0.401, 14.104], [0.402, 3.23, 11.306], [5.999, 7.759, 12.833], [7.124, 5.085, 10.569], [2.096, 7.242, 5.472], [6.136, 8.044, 7.993], [7.091, 1.838, 5.739], [5.552, 4.961, 13.154], [9.135, 4.276, 7.088], [0.604, 6.722, 5.959], [6.324, 7.329, 6.529], [3.176, 3.6, 8.723], [4.612, 0.559, 11.014], [1.332, 0.306, 16.528], [10.123, 3.559, 9.997], [7.843, 4.937, 9.106], [9.776, 2.42, 5.593], [10.456, 1.745, 11.939], [1.162, 8.181, 9.364], [1.421, 3.504, 6.758], [3.222, 7.095, 7.794], [1.984, 3.237, 11.031], [3.409, 7.758, 6.316], [8.639, 8.682, 7.924], [8.984, 4.605, 12.868], [4.869, 7.239, 5.807], [4.456, 8.443, 10.791], [10.0, 7.893, 5.694], [8.78, 8.806, 6.275], [2.077, 10.077, 10.712], [7.026, 10.352, 9.131], [8.352, 5.429, 11.56], [5.059, 4.066, 11.962], [8.326, 3.107, 12.704], [4.632, 2.585, 12.5], [5.224, 0.85, 7.147], [3.758, 9.966, 8.833], [8.299, 0.441, 12.852], [3.927, 4.765, 11.036], [0.204, 5.249, 5.338], [0.657, 6.54, 7.576], [3.683, 9.848, 10.428], [5.748, 2.313, 6.626], [9.942, 10.274, 9.651], [10.57, 8.882, 11.84], [6.713, 3.82, 16.642], [8.363, 2.093, 22.335], [7.338, 1.779, 14.906], [5.605, 7.3, 18.22], [5.604, 4.047, 18.208], [2.717, 9.277, 16.869], [9.155, 0.367, 16.62], [3.98, 5.786, 15.292], [3.113, 5.597, 22.328], [10.432, 3.873, 18.054], [10.804, 2.096, 22.278], [5.714, 0.418, 13.421], [8.365, 5.591, 22.33], [3.106, 9.096, 22.332], [10.758, 7.348, 20.321], [9.509, 7.345, 21.908], [9.588, 5.681, 18.01], [6.922, 9.092, 20.807], [7.573, 9.467, 14.746], [9.51, 0.342, 21.91], [3.858, 3.44, 17.343], [8.035, 3.839, 20.518], [9.355, 3.44, 16.401], [2.789, 2.626, 14.775], [4.256, 0.344, 21.908], [5.508, 0.343, 20.323], [8.038, 0.34, 20.522], [2.687, 5.564, 16.846], [5.509, 7.342, 20.321], [4.256, 7.346, 21.905], [4.259, 3.845, 21.909], [10.5, 0.363, 18.176], [9.403, 9.108, 18.433], [9.427, 7.818, 16.231], [1.673, 5.598, 20.802], [8.036, 9.188, 16.818], [6.621, 0.269, 16.799], [6.923, 5.592, 20.806], [8.036, 7.344, 20.52], [5.508, 3.843, 20.325], [10.76, 0.344, 20.322], [1.734, 7.348, 16.739], [10.805, 5.597, 22.275], [5.104, 7.302, 14.704], [3.815, 0.65, 17.086], [1.489, 2.22, 18.557], [2.786, 7.348, 20.513], [2.788, 0.347, 20.516], [1.464, 9.184, 18.597], [6.922, 2.09, 20.808], [2.446, 2.078, 16.549], [1.67, 9.097, 20.802], [9.341, 2.08, 18.52], [5.379, 0.17, 18.228], [10.8, 9.097, 22.277], [1.673, 2.096, 20.804], [3.111, 2.096, 22.333], [6.321, 7.494, 16.297], [4.241, 8.86, 18.125], [6.74, 5.666, 18.728], [4.277, 5.813, 18.069], [5.547, 9.092, 22.275], [9.51, 3.841, 21.905], [5.553, 2.092, 22.281], [5.555, 5.596, 22.281], [8.358, 9.093, 22.34], [2.787, 3.846, 20.518], [6.421, 2.106, 18.624], [7.958, 2.103, 16.879], [10.759, 3.842, 20.319], [10.51, 7.435, 17.979], [3.819, 8.592, 15.282], [5.143, 3.359, 14.895], [2.673, 3.722, 18.762], [1.271, 3.71, 14.476], [6.168, 1.659, 10.449], [9.126, 7.933, 13.66], [6.764, 9.021, 18.638], [9.847, 5.075, 9.211], [8.588, 5.169, 16.076], [5.982, 6.223, 10.566], [0.1, 4.28, 12.574], [1.633, 5.357, 18.669], [1.388, 0.147, 12.581]]}, "run_times": ["melt and quench of 2 cells with the learned potential PET-MAD, 64 runs (157 atoms): 3,216 to 5,076 s each on 4 vCPUs (AMD EPYC).", "r²SCAN relaxation, 128 runs (157 atoms): 80 to 782 s each on 16 vCPUs (AMD EPYC, Intel Xeon).", "HSE06 single point, 4 runs (157 atoms): 375 to 654 s each on 16 vCPUs (AMD EPYC)."]}